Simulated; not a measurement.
{"series": "The ions of CuCl₂₋ₙ(OH)ₙ, in the gas", "what_changes": "the number of Cl ligands that OH replaces, n", "about": "These values are gathered from the members' own records, and the series may have further members that aren't given here. A pair of members is compared in the methods that have both. The methods disagree on it if two put it in opposite orders, each by more than any stated margin, and it's otherwise too close to tell if one is within that margin. Signs are counted likewise. A percentage is null where the mean size is within the margin. Agreement between methods doesn't show that they're right.", "quantities": [{"quantity": "the vertical ionisation energy, in eV", "methods_and_checks": ["Single points in PySCF, in a triple-zeta basis with diffuse functions (quadruple zeta for CCSD(T)), on ωB97X-D3(BJ) structures, with a shared spin–orbit shift and, unless the value is vertical, zero-point energy. A member may never have been made. The check that follows covers only the members that are marked as within it. On 24 measured vertical ionisation energies of transition metals' compounds (d⁰ and d¹⁰ halides and oxides, metallocenes and two carbonyls), ωB97M-V is off by a mean of 0.22 eV (2.3%), which passes the limit of 5% that was set beforehand, as do its trends."], "members": [{"member": "CuCl2", "note": "It's within the check.", "ωB97M-V": 11.14, "PBE0-D3(BJ)": 11.01, "r²SCAN-D4": 10.62, "B2GP-PLYP-D3(BJ)": 10.41, "CCSD(T)": 11.08}, {"member": "CuCl(OH)", "ωB97M-V": 10.78, "PBE0-D3(BJ)": 10.67, "r²SCAN-D4": 10.43, "B2GP-PLYP-D3(BJ)": 10.17, "CCSD(T)": 10.81}, {"member": "Cu(OH)2", "note": "In ωB97M-V, Cu(OH)2⁺ at the neutral's structure is a mixture of spins (⟨S²⟩ is 0.86, against 0.00 for a pure singlet), and no energy is corrected for that.", "ωB97M-V": 10.53, "PBE0-D3(BJ)": 10.46, "r²SCAN-D4": 10.32, "B2GP-PLYP-D3(BJ)": 10.01, "CCSD(T)": 10.54}], "agreement": {"margin": 0.05, "all methods": {"on_each_member's_sign": {"agree": 3, "disagree": 0}, "on_each_pair's_order": {"agree": 3, "disagree": 0}}, "PBE0-D3(BJ) against ωB97M-V": {"on_each_member's_sign": {"agree": 3, "disagree": 0}, "on_each_pair's_order": {"agree": 3, "disagree": 0}, "mean_difference": -0.103, "mean_absolute_difference_as_percent_of_the_mean_size": 1.0, "mean_absolute_difference_in_changes_between_members_as_percent_of_their_mean_size": 9.8}, "r²SCAN-D4 against ωB97M-V": {"on_each_member's_sign": {"agree": 3, "disagree": 0}, "on_each_pair's_order": {"agree": 3, "disagree": 0}, "mean_difference": -0.36, "mean_absolute_difference_as_percent_of_the_mean_size": 3.3, "mean_absolute_difference_in_changes_between_members_as_percent_of_their_mean_size": 50.8}, "B2GP-PLYP-D3(BJ) against ωB97M-V": {"on_each_member's_sign": {"agree": 3, "disagree": 0}, "on_each_pair's_order": {"agree": 3, "disagree": 0}, "mean_difference": -0.62, "mean_absolute_difference_as_percent_of_the_mean_size": 5.7, "mean_absolute_difference_in_changes_between_members_as_percent_of_their_mean_size": 34.4}, "CCSD(T) against ωB97M-V": {"on_each_member's_sign": {"agree": 3, "disagree": 0}, "on_each_pair's_order": {"agree": 3, "disagree": 0}, "mean_difference": -0.00667, "mean_absolute_difference_as_percent_of_the_mean_size": 0.3, "mean_absolute_difference_in_changes_between_members_as_percent_of_their_mean_size": 14.8}}}, {"quantity": "the adiabatic ionisation energy, in eV", "methods_and_checks": ["Single points in PySCF, in a triple-zeta basis with diffuse functions (quadruple zeta for CCSD(T)), on ωB97X-D3(BJ) structures, with a shared spin–orbit shift and, unless the value is vertical, zero-point energy. A member may never have been made. Each ion has the lowest form that any start reached. Other isomers weren't searched for, and may lie lower. The check that follows covers only the members that are marked as within it. On 23 measured adiabatic ionisation energies of transition metals' compounds (small oxides, carbonyls, Cp compounds and three monofluorides), ωB97M-V is off by a mean of 0.22 eV (2.9%), which passes the limit of 5% that was set beforehand, as do its trends."], "members": [{"member": "CuCl2", "note": "CuCl2⁺ has 1 new Cl–Cl contact at a bonding distance (2.01 Å). So this value isn't comparable with an intact ion's. In r²SCAN-D4 the adiabatic ionisation energy is above the vertical one, by up to 0.69 eV in electronic energy, which a method's own lowest structures and states couldn't give. These are single points on ωB97X-D3(BJ)'s, so at least one of the two values is poor there.", "ωB97M-V": 10.45, "PBE0-D3(BJ)": 10.71, "r²SCAN-D4": 11.31, "B2GP-PLYP-D3(BJ)": 9.93, "CCSD(T)": 10.46}, {"member": "CuCl(OH)", "note": "The methods disagree on the spin of CuCl(OH)⁺: the singlet is lower in B2GP-PLYP-D3(BJ), by up to 1.00 eV. The relaxed CuCl(OH)⁺ is taken as the triplet in every method. ωB97M-V is 0.38 eV from CCSD(T) for this value, so the main value is unsure. Its own record has more doubts.", "ωB97M-V": 10.72, "PBE0-D3(BJ)": 10.6, "r²SCAN-D4": 10.38}, {"member": "Cu(OH)2", "ωB97M-V": 10.26, "PBE0-D3(BJ)": 10.16, "r²SCAN-D4": 10.0, "B2GP-PLYP-D3(BJ)": 9.83, "CCSD(T)": 10.4}]}, {"quantity": "the adiabatic electron affinity, in eV", "methods_and_checks": ["Single points in PySCF, in a triple-zeta basis with diffuse functions (quadruple zeta for CCSD(T)), on ωB97X-D3(BJ) structures, with a shared spin–orbit shift and, unless the value is vertical, zero-point energy. A member may never have been made. Each ion has the lowest form that any start reached. Other isomers weren't searched for, and may lie lower. The check that follows covers only the members that are marked as within it. On 36 measured adiabatic electron affinities of transition metals' compounds (mostly oxides and carbonyls, with only two halides), ωB97M-V is off by a mean of 0.20 eV (9.8%), which passes the limit of 12% that was set beforehand, as do its trends."], "members": [{"member": "CuCl2", "note": "It's within the check. The double hybrid lies 0.71 eV outside the other functionals' range for this value. Either side may be wrong, as where one determinant describes a species badly.", "ωB97M-V": 4.2, "PBE0-D3(BJ)": 3.97, "r²SCAN-D4": 3.77, "B2GP-PLYP-D3(BJ)": 4.92, "CCSD(T)": 4.38}, {"member": "CuCl(OH)", "note": "The double hybrid lies 0.76 eV outside the other functionals' range for this value. Either side may be wrong, as where one determinant describes a species badly.", "ωB97M-V": 3.33, "PBE0-D3(BJ)": 3.12, "r²SCAN-D4": 2.96, "B2GP-PLYP-D3(BJ)": 4.1, "CCSD(T)": 3.52}, {"member": "Cu(OH)2", "note": "The double hybrid lies 0.77 eV outside the other functionals' range for this value. Either side may be wrong, as where one determinant describes a species badly.", "ωB97M-V": 2.53, "PBE0-D3(BJ)": 2.31, "r²SCAN-D4": 2.18, "B2GP-PLYP-D3(BJ)": 3.3, "CCSD(T)": 2.71}], "agreement": {"margin": 0.05, "all methods": {"on_each_member's_sign": {"agree": 3, "disagree": 0}, "on_each_pair's_order": {"agree": 3, "disagree": 0}}, "PBE0-D3(BJ) against ωB97M-V": {"on_each_member's_sign": {"agree": 3, "disagree": 0}, "on_each_pair's_order": {"agree": 3, "disagree": 0}, "mean_difference": -0.22, "mean_absolute_difference_as_percent_of_the_mean_size": 6.6, "mean_absolute_difference_in_changes_between_members_as_percent_of_their_mean_size": 1.2}, "r²SCAN-D4 against ωB97M-V": {"on_each_member's_sign": {"agree": 3, "disagree": 0}, "on_each_pair's_order": {"agree": 3, "disagree": 0}, "mean_difference": -0.383, "mean_absolute_difference_as_percent_of_the_mean_size": 11.4, "mean_absolute_difference_in_changes_between_members_as_percent_of_their_mean_size": 4.8}, "B2GP-PLYP-D3(BJ) against ωB97M-V": {"on_each_member's_sign": {"agree": 3, "disagree": 0}, "on_each_pair's_order": {"agree": 3, "disagree": 0}, "mean_difference": 0.753, "mean_absolute_difference_as_percent_of_the_mean_size": 22.5, "mean_absolute_difference_in_changes_between_members_as_percent_of_their_mean_size": 3.0}, "CCSD(T) against ωB97M-V": {"on_each_member's_sign": {"agree": 3, "disagree": 0}, "on_each_pair's_order": {"agree": 3, "disagree": 0}, "mean_difference": 0.183, "mean_absolute_difference_as_percent_of_the_mean_size": 5.5, "mean_absolute_difference_in_changes_between_members_as_percent_of_their_mean_size": 0.6}}}, {"quantity": "the peak of the total cross section for ionisation by electrons, in Å²", "methods_and_checks": ["The binary-encounter-Bethe (BEB) model, on PySCF's Hartree–Fock orbitals with its threshold moved to DFT's ionisation energy, or on G₀W₀'s levels from ωB97X-D3(BJ). Both have core potentials beyond Ne. On 1 measured peak cross section of a transition metal's compound, BEB on Hartree–Fock's levels is off by 0.30 Å² (2.0%), but that is too few to judge."], "members": [{"member": "CuCl2", "BEB on Hartree–Fock's levels": 8.77, "BEB on G₀W₀'s levels": 9.46}, {"member": "CuCl(OH)", "BEB on Hartree–Fock's levels": 7.54, "BEB on G₀W₀'s levels": 8.29}, {"member": "Cu(OH)2", "BEB on Hartree–Fock's levels": 6.27, "BEB on G₀W₀'s levels": 7.56}], "agreement": {"BEB on G₀W₀'s levels against BEB on Hartree–Fock's levels": {"on_each_member's_sign": {"agree": 3, "disagree": 0}, "on_each_pair's_order": {"agree": 3, "disagree": 0}, "mean_difference": 0.91, "mean_absolute_difference_as_percent_of_the_mean_size": 12.1, "mean_absolute_difference_in_changes_between_members_as_percent_of_their_mean_size": 24.0}}}, {"quantity": "the mean static electronic polarisability, in Å³", "methods_and_checks": ["ωB97M-V without its VV10 term, in PySCF, with all electrons in x2c-TZVPPall and diffuse functions. The polarisability is the electronic part alone, from the dipole in small static fields. The check that follows covers only the members that are marked as within it. On 16 measured polarisabilities (of hydrides, halides, three metallocenes and OsO4), ωB97M-V is off by a mean of 0.31 Å³ (3.6%), which passes the limit of 6% that was set beforehand, as do its trends."], "members": [{"member": "CuCl2", "ωB97M-V": 10.2}, {"member": "CuCl(OH)", "ωB97M-V": 8.08}, {"member": "Cu(OH)2", "ωB97M-V": 6.39}]}]}